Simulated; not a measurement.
{"formula": "Ga2AsP", "space_group": "R3m", "property": "point defect", "of": {"defect": "Mg on Ga's site", "site": ["Ga", "3a", 0, 0, 0.4952]}, "method": {"name": "r²SCAN supercell at one k-point, searched from several starting structures in PBEsol, corrected for its size, and set against HSE06's band edges", "program": "VASP 6.6.1, with our DFT code for the band edges and the permittivity, and pydefect 0.10.1 for the correction", "known_error": "Twenty-four acceptors' levels were 0.26 eV from measured ones on average, and mostly too deep; formation energies were 0.5 eV off for Schottky and Frenkel pairs, nearly all in halides, and a like calculation of neutral oxygen vacancies was 0.8 eV off."}, "notes": ["Only the nearest neighbours are listed, so longer bonds may be left out.", "The remaining notes are on the crystal's structure and ground state.", "The gap in r²SCAN is typically 20 to 30% too narrow, by our tests."], "caution": "Some of these results are doubtful; see the notes after them.", "values": {"host_band_gap_eV": 1.85, "stable_charges": [0, -1], "transition_levels": [{"charges": "0/-1", "above_valence_band_eV": 0.04, "below_conduction_band_eV": 1.81, "kind": "shallow acceptor"}], "formation_energy_with_fermi_level_at_valence_band_top_eV": {"0": 1.02, "-1": 1.06}, "formation_energy_with_fermi_level_in_mid_gap_eV": 0.14, "growth_for_these_energies": {"favours_the_defect": "most", "chemical_potentials_from_elements_at_0_K_eV": {"Mg": -1.28, "Ga": -0.85}, "in_equilibrium_with": ["the phases into which the crystal would decompose, in its place", "solid GaP from the Materials Project", "solid Mg₃As₂ from the Materials Project", "solid MgAs₄ from the Materials Project"]}}, "structure": {"cell": {"a": 3.93, "c": 19.261}, "sites": [["Ga", "3a", 0, 0, 0], ["Ga", "3a", 0, 0, 0.4952], ["As", "3a", 0, 0, 0.6224], ["P", "3a", 0, 0, 0.1226]], "relaxed_in": "r²SCAN", "starting_structure": "a calculated one from the Materials Project"}, "ground_state": {"method": "r²SCAN", "program": "our DFT code", "energy_above_hull_meV_per_atom": 10, "magnetic_order": "none"}, "notes_on_the_results": {"notes": ["Charges from +1 to −1 were calculated, in a supercell of 48 atoms whose images lie 10.4 Å apart. There, at one mean-value k-point, away from Γ, VASP relaxed eight defect structures with PBEsol, and then, with r²SCAN, the best at each charge that the defect held. A relaxation stops, often at its first step in the second functional, once it is predicted to gain under 4 meV more in the first or 8 meV in the second, and that gain is counted. One that runs out of steps may have up to 50 meV left. The size correction (after Kumagai and Oba) uses a static permittivity of 12.3 to 12.4 by axis. Of two sites it is on the one that is lowest at a charge of −1, by 0.33 eV in PBEsol. Its other charges were started only there, and on another site its levels may differ.", "Aligned by the mean electrostatic potential, HSE06's valence-band top lies 0.20 eV below r²SCAN's, and its conduction-band bottom 0.21 eV above r²SCAN's, whose gap is 1.45 eV with the supercell's settings. Unless it is said below, a deep level stays put while those edges move, so its depth changes by that edge's shift.", "The level (0/−1) is shallow: no deeper state of its hole was found by a search that began in PBEsol, and a hydrogen-like model with a calculated band mass of 0.45 free-electron masses binds it by roughly 0.04 eV.", "At a charge of −1, it has 3 P at 2.47 Å and 1 As at 2.53 Å, where Ga had 3 P at 2.39 Å and 1 As at 2.45 Å.", "These energies put the crystal 10 meV per atom above its competing phases of other formulas, which is within the functional's error, so it is taken as level with them, which narrows the chemical potentials' range or fixes them.", "With the Fermi level at the valence-band top, the formation energy is 3.03 eV at a charge of +1. By these runs that charge is never stable, and in a larger cell the defect may not keep it.", "With the Fermi level less than 0.79 eV below the conduction-band bottom its energy is below zero, so it would form until it had pushed the Fermi level back.", "The remaining notes are on the crystal's structure and ground state.", "Another structure of this formula, one from Alexandria in space group I-42d, lies 6 meV per atom below the crystal."]}, "run_times": {"this_property": ["Our DFT code, r²SCAN single point (4 atoms, 108 k-points): 2 s on 4 vCPUs (AMD EPYC 9R45).", "Our DFT code, HSE06 single point with band energies (4 atoms, 196 k-points, bands at 1 k-point): 16 s on 16 vCPUs (AMD EPYC).", "Our DFT code, r²SCAN single point with band energies (4 atoms, 256 k-points, bands at 4 k-points): 5 s on 4 vCPUs (Intel Xeon 6975P-C).", "Our DFT code, r²SCAN DFPT Γ-point phonons, permittivity and Born charges with their ground state (4 atoms, 256 k-points, 864-point k-mesh for the density and further k-points of its own for the field's response): 1.8 min on 4 vCPUs (AMD EPYC).", "pydefect, finite-size charge corrections, 7 runs: 2 to 3 s each on 4 vCPUs, summing to 18 s.", "Its runs, timed or not, include those on the perfect crystal, and any on an element, but not those behind its hull of competing phases."]}}